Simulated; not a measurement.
{"fragment": "SiH2OC(CH3)(CHC(CH3)(O))", "formula": "SiC5H9O2", "face": "PtSi(011)", "about": "Part of a network of reactions for the thermal atomic layer deposition of PtSi on itself. The slab was cut from the crystal at rev-vdW-DF2's lattice (a = 5.657, b = 3.626, c = 5.967 Å), and is 8.2 Å thick, with its lowest 50% of atoms held and Si outermost. In rev-vdW-DF2 it had the lowest surface energy of 37 endings of 9 low-index faces that aren't polar, each in its smallest cell, at chemical potentials midway between those of the film's equilibria with its two neighbouring solids. In rev-vdW-DF2's tests of this slab with Cl, CO and an adatom, a finer k-mesh than the energies' moved an energy of adsorption by up to 0.02 eV (1.4%), and more held layers by 0.11 eV (9.7%), where the percentages are of those energies' mean size.", "method": "Plane-wave PAW DFT. rev-vdW-DF2 made the structures and vibrations, from starts that learned potentials proposed, and r²SCAN+rVV10, optB88-vdW and RPBE are single points on those structures. optB88-vdW is close kin to rev-vdW-DF2, so their agreement shows little, and RPBE has no dispersion, so it binds large fragments too weakly. A star marks what is adsorbed. Each fragment is alone in its cell on a clean face, where a film that grows is crowded and rough. Energies are electronic, with no zero-point energy unless they say so. The slab is Pt48Si48, with its lowest 48 atoms held, in a cell of 1.58 nm² by 25 Å, with a dipole correction. Its k-mesh is 2×2 shifted for structures and 2×2 shifted for energies, which are extrapolated from a Gaussian smearing of 0.2 eV. Each energy had a search for lower electronic states. rev-vdW-DF2's also tested for a magnet, and the other methods have spin only where it found one. Free molecules and solids were relaxed in rev-vdW-DF2 too, in cells and meshes of their own, and each method has one cutoff for them and the slab. Atoms count as bonded within 1.22 times the sum of their covalent radii plus 0.1 Å, and hollows of different stacking aren't told apart. Wavenumbers are with the slab held still, so by the reduced mass the stretch of a bond to one of its atoms is too low, by up to about half where that atom is much the lighter.", "search": "The learned potential PET-MAD relaxed 112 starts, which were made by docking it at random sites. It then tried 96 changes to the lowest. Another learned potential relaxed 144 more starts. DFT relaxed 5 of the proposed structures.", "known_errors": ["Against 9 binding energies of H, O and small molecules on Ru, Rh and Ir, derived from measurements, the mean absolute error was 0.33 eV (29% of the mean size) in rev-vdW-DF2, 0.49 (43%) in r²SCAN+rVV10, 0.33 (29%) in optB88-vdW and 0.29 (25%) in RPBE. In rev-vdW-DF2, all of them were too strong. RPBE's error is mostly that of NH₃ and two alkanes, which it binds too weakly or not at all. In rev-vdW-DF2, 7 differences between them of over 0.2 eV (0.61 on average) were 25% off, and 100% had the right sign. So rev-vdW-DF2 missed our pass mark (0.2 eV and 25%, with differences under 50% off and 85% right in sign). Trends between faces are barely tested. No measured case had a halogen, a precursor or a large ligand, or was on Mo or a compound.", "A random 75 early fragments were searched again, about three times as hard and from another seed. In rev-vdW-DF2 that found a state over 0.1 eV lower (3% of a mean formation energy) in 6 of them, by at most 0.8 eV. The larger ones among them had had about 50 to 65 starts on PET-MAD, where later ones have 112."], "first_starts_that_became_something_else_on_PET-MAD": {"cyclo[C(CH3)CHC(CH3)OSiH2O]*": 4, "cyclo[C(CH3)CHC(CH3)OSiHO]* + H*": 3, "SiHOC(CH3)(CHC(CH3)(O))* + H*": 2}, "formation_energy_eV": {"reaction": "5 CH4(g) + 2 H2O(g) + SiH4(g) → SiH2OC(CH3)(CHC(CH3)(O))* + 9.5 H2(g)", "rev-vdW-DF2": 2.37, "r²SCAN+rVV10": 2.66, "optB88-vdW": 2.19, "RPBE": 4.98, "range": "2.79 eV, 91% of their mean size (0.47 eV without RPBE)", "signs": "agree"}, "in_rev-vdW-DF2": {"bonded": "O to 1 Si; C to 1 Si; Si to 1 Pt", "bonds_to_the_slab_Å": {"O6–Si(s)": [1.68], "C9–Si(s)": [1.99], "Si15–Pt(s)": [2.42]}, "own_bonds_Å": {"C1–C5": 1.49, "C5–O6": 1.39, "C5–C7": 1.35, "C7–C9": 1.5, "C9–C10": 1.53, "C9–O14": 1.42, "O14–Si15": 1.67, "Si15–H16": 1.49, "Si15–H17": 1.5}, "bader_charge_e": -0.95, "bader_charges_e": {"C1": 0.03, "C5": 0.47, "O6": -1.35, "C7": -0.03, "C9": -0.03, "C10": 0.03, "O14": -1.32, "Si15": 2.43}, "work_function_eV": {"clean": 5.07, "with_it": 4.88}, "d_band_centre_of_the_bonded_atoms_when_clean_eV": -3.52, "largest_move_of_a_slab_atom_Å": 0.15, "poses_and_their_eV_above_it_on_the_structures_mesh": [["O to 1 Si; C to 1 Si; Si to 1 Pt", 0.0], ["O to 1 Si; C to 1 Si; Si to 1 Pt", 0.05], ["O to 1 Si; C to 1 Si; Si to 1 Si", 0.08], ["O to 1 Si; C to 1 Si; Si to 2 Pt; H to 1 Pt", 0.15]], "structure_Å": "C1 0.00 0.00 2.65; H2 0.54 -0.82 3.13; H3 -0.09 0.84 3.35; H4 0.59 0.37 1.79; C5 -1.35 -0.43 2.18; O6 -2.10 0.62 1.67; C7 -1.80 -1.70 2.26; H8 -1.08 -2.42 2.65; C9 -3.16 -2.27 1.95; C10 -3.35 -3.61 2.66; H11 -4.34 -4.02 2.44; H12 -2.59 -4.34 2.34; H13 -3.27 -3.46 3.75; O14 -4.21 -1.40 2.37; Si15 -5.01 -0.24 1.47; H16 -4.82 1.09 2.12; H17 -6.48 -0.57 1.57; Si(s) -2.17 0.81 -0.01; Si(s) -3.34 -2.48 -0.02; Pt(s) -4.21 -0.34 -0.82"}, "doubts": ["Some of these results are doubtful; see the notes after them."], "notes_on_the_results": {"doubts": ["In DFT 1 of its 5 starts didn't stay whole, and the lowest of those became SiHOC(CH3)(CHC(CH3)(O))* + H*, so this minimum may be a high and short-lived one, whose energy is no guide to how strongly the face binds it."]}, "run_times": ["a search for a fragment's poses with the learned potential PET-MAD (113 atoms): 920 s on 16 vCPUs (AMD EPYC).", "relaxations with a learned potential, and not DFT (113 atoms): 33 s on one shared H100.", "rev-vdW-DF2 relaxation of a slab, 6 runs (96 to 113 atoms): 43 to 364 s each on 16 vCPUs (AMD EPYC).", "rev-vdW-DF2 single point on a slab, with a search for lower electronic states, 3 runs (96 to 113 atoms): 25 to 737 s each on 16 vCPUs (AMD EPYC, Intel Xeon).", "r²SCAN+rVV10 single point on a slab, with a search for lower electronic states, 2 runs (96 to 113 atoms): 137 to 152 s each on 16 vCPUs (AMD EPYC).", "optB88-vdW single point on a slab, with a search for lower electronic states, 2 runs (96 to 113 atoms): 42 to 45 s each on 16 vCPUs (AMD EPYC).", "RPBE single point on a slab, with a search for lower electronic states, 2 runs (96 to 113 atoms): 25 to 32 s each on 16 vCPUs (AMD EPYC).", "rev-vdW-DF2 force constants of an adsorbate by finite differences in the DFT code, 3 runs (113 atoms): 693 to 1,921 s each on 16 vCPUs (AMD EPYC, Intel Xeon)."]}